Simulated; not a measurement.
{"formula": "Sc3Zr3MnBi2", "space_group": "P-62m", "property": "orbital make-up of the electronic states", "method": {"name": "r²SCAN, with Löwdin's projections of the states", "program": "our DFT code", "known_error": "In our tests on 61 crystals, our DFT code and VASP agreed within 0.05 eV on a centre and 1 point on a share nine times in ten, but another choice of orbitals often changes a share by 10 to 60% of itself, and typically moves a centre by 0.1 eV, or by 0.3 for an early metal's d and 0.7 for a metal's p."}, "notes": ["Our DFT code projects the states on free atoms' orbitals, made orthogonal by Löwdin's method, and our own script averages over energy, so counts and shares are approximate.", "A shell's centre is the mean energy of the middle 80% of its filled states, over all its element's atoms, and its marks are the means around their 10% and 90% points. Its count includes its share of the bonds, so a formally empty shell has one too.", "Energies are from the Fermi level, and states are counted down to −12 eV, or −17 for Sc 3d, Zr 4d, Bi 6s and Bi 6p. A shell may have gaps between its marks, so its centre is a mean and needn't be a level. Weight in a distant band can pull a mark far out, and the centre too.", "Densities of states are of both spins, and are converged to about 5%, except beside narrow peaks and in dips. Those at the Fermi level are averaged over about 0.1 eV, so beside a steep edge they take in its tail.", "The rest of the states lies in shells that aren't named, such as most elements' outer s, or in no orbital, as between the atoms. Most metals' empty p shells aren't projected on, so their neighbours' counts and shares take in part of that weight.", "The d shell of Sc is wide enough to take in part of the neighbours' states, so its weight in the filled states and at the Fermi level can be too high.", "These states are calculated without spin–orbit coupling, which would split Bi 6p.", "The remaining notes are on the crystal's structure and ground state.", "r²SCAN can give a metal moments that are too large, or that the real one lacks, and can choose the wrong order."], "caution": "The crystal's structure or ground state is in some doubt; see the notes after the results.", "values": {"filled_shells": {"Sc 3d": {"electrons_per_atom": 1.8, "centre_eV": -1.38, "lower_mark_eV": -4.1, "upper_mark_eV": -0.2}, "Zr 4d": {"electrons_per_atom": 3.2, "centre_eV": -1.53, "lower_mark_eV": -3.5, "upper_mark_eV": -0.3}, "Mn 3d": {"electrons_per_atom": 5.6, "centre_eV": -2.57, "lower_mark_eV": -3.2, "upper_mark_eV": -1.0}, "Bi 6s": {"electrons_per_atom": 1.6, "centre_eV": -11.47, "lower_mark_eV": -11.9, "upper_mark_eV": -9.7}, "Bi 6p": {"electrons_per_atom": 3.9, "centre_eV": -3.11, "lower_mark_eV": -4.5, "upper_mark_eV": -1.2}}, "states_at_the_fermi_level_per_eV_per_atom": 0.94, "mean_states_per_eV_per_atom_in_ranges_from_the_fermi_level": {"−1.5 to 0 eV": 0.98, "−0.3 to 0 eV": 0.9, "0 to 0.3 eV": 0.7, "0 to 1.5 eV": 0.97}, "shares_at_the_fermi_level_percent": {"Zr 4d": 42, "Sc 3d": 39, "Mn 3d": 5, "Bi 6p": 4, "the rest": 10}, "states_at_the_fermi_level_per_eV_per_atom_of_its_element": {"Sc 3d": 1.1, "Zr 4d": 1.18, "Mn 3d": 0.41, "Bi 6s": 0.008, "Bi 6p": 0.18}}, "structure": {"cell": {"a": 7.793, "c": 4.013}, "sites": [["Sc", "3f", 0.3913, 0, 0], ["Zr", "3g", 0.77, 0, 0.5], ["Mn", "1a", 0, 0, 0], ["Bi", "2d", "1/3", "2/3", 0.5]], "relaxed_in": "r²SCAN", "starting_structure": "a calculated one from the Open Quantum Materials Database"}, "ground_state": {"method": "r²SCAN", "program": "our DFT code", "energy_above_hull_meV_per_atom": 43, "magnetic_order": "antiferromagnetic", "kind_of_order_is_decided_in_this_method": false}, "notes_on_the_results": {"notes": ["Within 1.5 eV of the Fermi level the density of states, per eV and atom and averaged over about 0.1 eV, is highest (1.27) at +0.95 eV. Within 1.5 eV of the Fermi level it is lowest (0.62) at +0.20 eV.", "The remaining notes are on the crystal's structure and ground state.", "The magnetic order is undecided, since the lowest states are too close to rank with confidence.", "In its magnetic order, a distortion strains the crystal by up to 0.3% and shifts atoms by up to 0.02 Å, which is averaged out in the structure that is given."]}, "run_times": {"this_property": ["Our DFT code, r²SCAN single point with density of states (18 atoms, 135 k-points, 720-point k-mesh for the density of states, spin-polarised): 5.4 min on 16 vCPUs (AMD EPYC)."]}}